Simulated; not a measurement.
{"formula": "Zn3BeO4", "space_group": "I-42m", "property": "infrared spectrum", "method": {"name": "r²SCAN, from the harmonic vibrations at Γ and the Born charges", "program": "dft", "known_error": "In our tests of r²SCAN on 200 measured infrared and Raman lines of 41 crystals, half of the frequencies were within 1.6% and nine in ten within 7%, soft ones worst, but no intensity was compared with a measurement."}, "notes": ["By symmetry, the optical modes are 2A1 + 2B1, seen in Raman spectra alone; 4B2 + 6E, seen in both Raman and infrared spectra; and A2, seen in neither.", "Only a few kinds of bond are examined in naming a mode's motion, so it may also stretch others.", "The lines are at their harmonic, transverse frequencies. Stability away from Γ wasn't calculated. Intensities are areas, averaged over directions and for a mole of the formula as it's written. A relative one has the largest as 100, and is null where symmetry forbids the line. Brackets give the direction of the field that is absorbed. Only the main shares of the kinetic energy are given.", "The remaining notes are on the crystal's structure and ground state.", "The gap of an oxide of Zn, Cd, In or tetravalent Sn in r²SCAN is often half the real one."], "caution": "The crystal's structure or ground state is in some doubt; see the notes after the results.", "values": {"infrared_active_lines": 10, "strongest_line_cm-1": 658, "its_intensity_km_per_mol": 1687, "total_intensity_km_per_mol": 4768, "highest_polar_longitudinal_frequency_cm-1": 789, "lines": [{"frequency_cm-1": 145, "symmetry": "E (⊥ c)", "relative_intensity": 0, "raman_active": true, "kinetic_energy": "Zn 89%"}, {"frequency_cm-1": 163, "symmetry": "B1", "relative_intensity": null, "raman_active": true, "kinetic_energy": "Zn 94%"}, {"frequency_cm-1": 189, "symmetry": "B2 (∥ c)", "relative_intensity": 2, "raman_active": true, "kinetic_energy": "Zn 88%"}, {"frequency_cm-1": 204, "symmetry": "E (⊥ c)", "relative_intensity": 2, "raman_active": true, "kinetic_energy": "Zn 92%"}, {"frequency_cm-1": 357, "symmetry": "E (⊥ c)", "relative_intensity": 79, "raman_active": true, "kinetic_energy": "O 61%, Zn 31%", "motion": "shifts BeO₄ groups"}, {"frequency_cm-1": 371, "symmetry": "B2 (∥ c)", "relative_intensity": 41, "raman_active": true, "kinetic_energy": "O 60%, Zn 35%", "motion": "shifts BeO₄ groups"}, {"frequency_cm-1": 465, "symmetry": "E (⊥ c)", "relative_intensity": 0, "raman_active": true, "kinetic_energy": "O 90%", "motion": "turns BeO₄ groups"}, {"frequency_cm-1": 519, "symmetry": "B2 (∥ c)", "relative_intensity": 0, "raman_active": true, "kinetic_energy": "O 95%", "motion": "bends BeO₄ groups"}, {"frequency_cm-1": 528, "symmetry": "E (⊥ c)", "relative_intensity": 8, "raman_active": true, "kinetic_energy": "O 94%", "motion": "bends BeO₄ groups"}, {"frequency_cm-1": 530, "symmetry": "A2", "relative_intensity": null, "raman_active": false, "kinetic_energy": "O 100%", "motion": "turns BeO₄ groups"}, {"frequency_cm-1": 540, "symmetry": "A1", "relative_intensity": null, "raman_active": true, "kinetic_energy": "O 100%", "motion": "bends BeO₄ groups"}, {"frequency_cm-1": 564, "symmetry": "B1", "relative_intensity": null, "raman_active": true, "kinetic_energy": "O 94%", "motion": "bends BeO₄ groups"}, {"frequency_cm-1": 612, "symmetry": "A1", "relative_intensity": null, "raman_active": true, "kinetic_energy": "O 100%", "motion": "stretches Be–O symmetrically"}, {"frequency_cm-1": 658, "symmetry": "E (⊥ c)", "relative_intensity": 100, "raman_active": true, "kinetic_energy": "Be 86%", "motion": "stretches Be–O antisymmetrically"}, {"frequency_cm-1": 673, "symmetry": "B2 (∥ c)", "relative_intensity": 49, "raman_active": true, "kinetic_energy": "Be 86%", "motion": "stretches Be–O antisymmetrically"}]}, "structure": {"cell": {"a": 4.375, "c": 8.617}, "sites": [["Zn", "2a", 0, 0, 0], ["Zn", "4d", 0, 0.5, 0.25], ["Be", "2b", 0, 0, 0.5], ["O", "8i", 0.2196, 0.2196, 0.3884]], "relaxed_in": "r²SCAN", "starting_structure": "a calculated one from the Materials Project"}, "ground_state": {"method": "r²SCAN", "program": "dft", "energy_above_hull_meV_per_atom": 39, "magnetic_order": "none"}, "notes_on_the_results": {"notes": ["The Born charges, as means over directions and each element's atoms, are 2.06 for Zn, 1.92 for Be and −2.02 for O.", "The remaining notes are on the crystal's structure and ground state.", "Another structure of this formula, one from Alexandria in space group Pmn2_1, lies 16 meV per atom below the crystal."]}, "run_times": {"this_property": ["r²SCAN DFPT Γ-point phonons, permittivity and Born charges with their ground state (8 atoms, 200 k-points, further k-points of its own for the field's response): 33 s on 4 vCPUs (AMD EPYC 9R45)."]}}